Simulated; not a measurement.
{"material": "amorphous Sn₄₇Ga₂₅Zn₂₃In₅ oxide", "family": "amorphous oxide semiconductors", "design": {"base": "Sn", "second": "In", "second_percent": 5, "third": "Zn", "third_percent": 23, "fourth": "Ga", "fourth_percent": 25}, "nominal_atomic_percent": {"Ga": 9.54, "In": 1.91, "O": 61.83, "Sn": 17.94, "Zn": 8.78}, "method": "One cell of this glass, which learned potentials quenched from the melt and DFT then relaxed. One cell's values scatter about the glass's. Springs kept the hot anions from pairing. So fast a quench leaves more disorder than a real glass has, and the composition may really crystallise or unmix. VASP then calculated the cells in r²SCAN+rVV10 at one k-point, without spin. A cell counts as relaxed if no force is over 0.15 eV/Å. A learned potential proposes how the ions follow a strain or a field, and directions in which it slides are pinned. That can leave one cell's modulus a fifth too high. The moduli are Voigt's averages, an upper bound. Neighbours are counted within 1.32 times the cation's usual distance to its three nearest anions, and their means are over the cations. The mean bond length averages each kind of bond's median. The formation energy is from the elements' crystals and molecules, whose runs had their own cutoff and k-meshes, with no correction. The electrons' responses are plain r²SCAN's. ε∞ is from our DFT code, by perturbation theory on a 3×3×3 mesh, with the cells as VASP had relaxed them. The ions' part of κ is VASP's, with Born charges from a finite field at one k-point. The spectrum is VASP's, of independent electrons on a 3×3×3 mesh, with the empty bands raised by HSE06's shift. Tauc's line is fitted where α is 30,000 to 200,000 per cm, and no gap is given where it ends well below the cells' lowest transitions. The index is at 633 nm, from our DFT code's ε∞, with that spectrum's dispersion.", "check_against_measurements": {"summary": "Against measurements on dense films and bulk glasses of oxides and oxynitrides, this method's mean error, and its root-mean-square error in a change, were: density 1% low and 5% (45 cases); Young's modulus 18% low and 21% (29 cases); index 1% high and 3% (34 cases); dielectric constant κ 3% low and 37% (76 cases); Tauc gap 13% low and 23% (31 cases, and 1 with no value). Over amorphous materials of all sorts, they were 1% high and 2% for 50 bond lengths, and 1% high and 13% for 53 coordination numbers. No formation energy or thermal conductivity was compared. Those cases had ε∞ from VASP's finite field at one k-point, so the index and κ with our DFT code's ε∞ haven't been compared with measurements.", "properties": {"density": {"bar": "met", "least_change_taken_as_resolved": "12%"}, "Young's modulus": {"bar": "missed, with an error in a change of 21% (23% among films), against a bar of 11% and 64% for predicting no change", "least_change_taken_as_resolved": "26%"}, "refractive index": {"bar": "missed, with an error in a change of 4.1% among films, against a bar of 3.5% and 19% for predicting no change", "least_change_taken_as_resolved": "7%"}, "dielectric constant κ": {"bar": "missed, with an error in a change of 37% (45% among films), against a bar of 15% and 90% for predicting no change", "least_change_taken_as_resolved": "57%"}, "mean bond length": {"bar": "missed, with an error in a change of 2.7% among films, against a bar of 2% and 22% for predicting no change", "least_change_taken_as_resolved": "4%"}, "mean coordination number": {"bar": "missed, with an error in a change of 13% (15% among films), against a bar of 10% and 69% for predicting no change", "least_change_taken_as_resolved": "17%"}}}, "atoms_in_the_cell": {"Ga": 9, "In": 1, "O": 62, "Sn": 19, "Zn": 9}, "density_g_per_cm3": 6.057, "youngs_modulus_gpa": 119.973, "mean_coordination": 5.237, "mean_bond_length_angstrom": 2.024, "formation_energy_ev_per_atom": -1.769, "static_dielectric_constant": 12.335, "refractive_index": 2.063, "tauc_gap_ev": 2.426, "bulk_modulus_gpa": 101.802, "shear_modulus_gpa": 46.017, "electronic_dielectric_constant": 4.066, "hse06_gap_between_levels_at_gamma_ev": 2.362, "failures": [], "structure_from_the_learned_potential": {"cubic_cell_side_angstrom": 10.807, "positions_angstrom": {"Ga": [[5.552, 10.441, 1.961], [3.533, 0.351, 7.428], [5.339, 9.183, 8.634], [0.244, 2.629, 4.356], [6.672, 0.23, 7.187], [1.169, 3.766, 10.031], [5.795, 3.249, 6.663], [10.313, 2.467, 7.071], [1.39, 6.543, 0.652]], "In": [[8.351, 8.354, 6.444]], "O": [[9.274, 3.906, 7.583], [0.535, 2.477, 8.8], [7.313, 6.687, 5.531], [10.403, 9.538, 5.485], [2.011, 5.199, 6.742], [9.441, 2.341, 5.275], [10.481, 9.185, 2.373], [8.457, 8.814, 0.612], [1.424, 7.58, 4.498], [4.959, 7.526, 4.963], [5.018, 7.716, 2.415], [3.199, 2.802, 4.276], [1.141, 7.63, 7.547], [9.577, 8.803, 8.125], [6.571, 4.848, 7.376], [6.716, 10.542, 9.024], [8.093, 3.654, 2.312], [2.05, 4.779, 0.831], [1.061, 2.513, 6.058], [6.903, 0.631, 0.96], [10.788, 7.653, 10.752], [0.746, 10.235, 9.354], [8.572, 1.983, 9.56], [2.284, 2.343, 0.231], [4.74, 2.034, 10.306], [3.219, 5.493, 3.617], [4.481, 9.648, 0.688], [2.899, 9.576, 3.819], [2.065, 10.568, 6.548], [8.579, 6.135, 9.214], [9.733, 6.537, 6.651], [2.511, 7.55, 1.786], [4.51, 4.586, 5.935], [0.444, 3.062, 2.577], [4.941, 5.576, 0.413], [0.751, 5.533, 9.202], [7.71, 10.265, 5.94], [6.839, 9.564, 2.922], [4.266, 0.923, 2.156], [6.632, 8.049, 7.656], [10.044, 0.503, 0.662], [7.857, 6.266, 1.009], [2.657, 7.247, 10.147], [0.371, 4.692, 4.529], [1.844, 10.655, 1.179], [6.201, 5.466, 3.303], [3.998, 2.163, 7.077], [6.64, 2.002, 7.714], [10.191, 3.869, 10.762], [3.702, 10.46, 9.147], [8.588, 7.55, 3.535], [10.805, 5.982, 1.953], [6.223, 2.939, 4.818], [9.987, 0.65, 7.492], [8.817, 0.843, 3.293], [5.015, 3.494, 1.927], [3.022, 4.28, 9.196], [5.627, 7.926, 9.976], [5.035, 10.191, 6.96], [4.065, 7.202, 7.717], [1.018, 0.811, 3.755], [6.934, 3.724, 10.405]], "Sn": [[6.646, 1.565, 9.939], [0.908, 9.576, 3.94], [4.756, 4.114, 3.86], [8.68, 4.087, 9.487], [4.248, 7.598, 0.554], [6.614, 7.474, 3.653], [3.413, 0.524, 0.174], [5.604, 6.556, 6.696], [3.842, 3.815, 0.234], [6.634, 4.729, 1.425], [0.5, 9.745, 7.382], [0.645, 6.244, 5.711], [9.424, 7.421, 1.753], [3.366, 7.558, 3.659], [8.495, 10.447, 1.788], [2.79, 3.427, 6.172], [10.307, 7.046, 8.771], [2.591, 6.168, 8.468], [10.257, 0.939, 9.527]], "Zn": [[7.418, 7.437, 10.235], [9.182, 0.345, 5.142], [0.598, 9.471, 0.405], [7.838, 2.486, 3.815], [3.027, 0.87, 3.578], [9.827, 4.196, 1.825], [8.295, 5.185, 6.493], [1.557, 4.767, 2.873], [0.787, 1.389, 1.695]]}}, "structure_relaxed_by_dft": {"cubic_cell_side_angstrom": 10.787, "positions_angstrom": {"Ga": [[5.548, 10.44, 1.98], [3.524, 0.343, 7.398], [5.309, 9.144, 8.599], [0.251, 2.607, 4.341], [6.666, 0.209, 7.169], [1.158, 3.768, 10.013], [5.781, 3.232, 6.666], [10.288, 2.467, 7.056], [1.388, 6.532, 0.663]], "In": [[8.35, 8.326, 6.421]], "O": [[9.258, 3.909, 7.572], [0.541, 2.468, 8.783], [7.305, 6.641, 5.515], [10.381, 9.502, 5.476], [2.012, 5.218, 6.721], [9.413, 2.346, 5.266], [10.454, 9.162, 2.371], [8.433, 8.8, 0.611], [1.418, 7.57, 4.482], [4.954, 7.51, 4.964], [5.019, 7.698, 2.411], [3.182, 2.806, 4.286], [1.146, 7.635, 7.536], [9.55, 8.797, 8.126], [6.56, 4.822, 7.4], [6.7, 10.498, 9.009], [8.062, 3.642, 2.311], [2.05, 4.765, 0.813], [1.066, 2.511, 6.054], [6.899, 0.637, 0.958], [10.757, 7.636, 10.732], [0.767, 10.224, 9.334], [8.559, 1.98, 9.551], [2.274, 2.331, 0.222], [4.729, 2.021, 10.279], [3.211, 5.491, 3.613], [4.494, 9.636, 0.685], [2.907, 9.569, 3.823], [2.046, 10.55, 6.515], [8.559, 6.134, 9.196], [9.721, 6.528, 6.643], [2.505, 7.553, 1.793], [4.505, 4.597, 5.934], [0.449, 3.061, 2.559], [4.918, 5.567, 0.416], [0.755, 5.529, 9.175], [7.701, 10.227, 5.91], [6.84, 9.546, 2.938], [4.248, 0.933, 2.159], [6.636, 8.018, 7.637], [10.035, 0.502, 0.66], [7.835, 6.258, 1.006], [2.652, 7.246, 10.131], [0.359, 4.676, 4.522], [1.846, 10.618, 1.185], [6.188, 5.452, 3.3], [3.997, 2.162, 7.073], [6.638, 1.983, 7.71], [10.155, 3.894, 10.736], [3.693, 10.422, 9.119], [8.58, 7.518, 3.535], [0.001, 5.97, 1.966], [6.196, 2.917, 4.816], [9.96, 0.641, 7.471], [8.813, 0.851, 3.289], [4.985, 3.487, 1.924], [3.038, 4.282, 9.148], [5.607, 7.889, 9.944], [5.021, 10.156, 6.914], [4.067, 7.212, 7.702], [1.006, 0.812, 3.755], [6.895, 3.713, 10.385]], "Sn": [[6.635, 1.547, 9.911], [0.908, 9.563, 3.927], [4.741, 4.107, 3.857], [8.638, 4.091, 9.466], [4.243, 7.591, 0.556], [6.605, 7.457, 3.65], [3.406, 0.513, 0.17], [5.6, 6.524, 6.692], [3.84, 3.803, 0.211], [6.61, 4.719, 1.42], [0.497, 9.722, 7.371], [0.634, 6.232, 5.683], [9.402, 7.4, 1.745], [3.367, 7.553, 3.661], [8.488, 10.435, 1.788], [2.784, 3.438, 6.187], [10.286, 7.04, 8.758], [2.587, 6.182, 8.449], [10.241, 0.935, 9.505]], "Zn": [[7.41, 7.451, 10.194], [9.173, 0.341, 5.131], [0.593, 9.45, 0.403], [7.83, 2.492, 3.832], [3.025, 0.874, 3.598], [9.796, 4.186, 1.827], [8.278, 5.16, 6.47], [1.56, 4.748, 2.866], [0.81, 1.399, 1.672]]}}, "run_times": ["r²SCAN response to a field in our DFT code, 4 runs (100 to 102 atoms): 27 to 35 s each on one H100."]}